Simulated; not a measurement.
{"formula": "VIr", "space_group": "Cmmm", "property": "relaxed structure and ground state", "method": {"name": "r²SCAN", "program": "dft", "spin_orbit_shift_from": {"band gap": "r²SCAN+SOC", "formation energy": "r²SCAN+SOC"}, "in_general": "The crystal is relaxed with density functional theory in a plane-wave PAW code, using r²SCAN, a meta-GGA functional, with spin. DFT starts from a learned potential's guess (PET-MAD or PET-OMat) where that lies near the starting structure, and from the starting structure too where the guess goes far. A few collinear magnetic orders are tried wherever a moment survives, and the relaxation keeps the starting symmetry unless such an order lowers it. All this is at 0 K, for perfectly ordered crystals, without zero-point energy, spin–orbit coupling, a Hubbard U or long-range dispersion forces.", "caveats": ["In our tests r²SCAN made most magnetic metals' net moments too large, a few by over half. A weak moment can be several times too large, and even a large one may not be real."]}, "notes": ["In our tests r²SCAN made most magnetic metals' net moments too large, a few by over half. A weak moment can be several times too large, and even a large one may not be real."], "values": {"volume_Å3_per_atom": 13.59, "density_g_per_cm3": 14.85, "formation_energy_eV_per_atom": -0.606, "cohesive_energy_eV_per_atom": 6.5, "band_gap_eV": 0.0, "formation_energy_with_spin_orbit_eV_per_atom": -0.601, "band_gap_with_spin_orbit_eV": 0.0, "magnetic_order": "antiferromagnetic", "net_spin_moment_μB_per_formula_unit": 0.0, "largest_atomic_spin_moment_μB": 0.28}, "structure": {"cell": {"a": 5.747, "b": 6.731, "c": 2.811}, "sites": [["V", "4g", 0.2034, 0, 0], ["Ir", "4j", 0, 0.2833, 0.5]], "relaxed_in": "r²SCAN", "starting_structure": "a measured one from the Crystallography Open Database", "before_relaxation": {"space_group": "Cmmm", "cell": {"a": 5.791, "b": 6.756, "c": 2.796}, "sites": [["V", "4g", 0.22, 0, 0], ["Ir", "4j", 0, 0.28, 0.5]]}}, "measured": ["Measured at an unlisted temperature: a = 5.791 Å, b = 6.756 Å and c = 2.796 Å (Giessen and Grant, Acta Crystallographica 18, 1080, 1965; COD 2310206). The relaxed volume is 0.6% smaller. In the measured cell, the relaxed fractional coordinates put every atom within 0.10 Å of its measured place."], "notes_on_the_results": {"notes": ["Relaxed VIr: space group Cmmm, 4 atoms in the primitive cell, 13.59 Å³ per atom, 14.85 g/cm³", "Neighbours: V has 3 V (1 at 2.34 and 2 at 2.81 Å) and 8 Ir (4 at 2.64 and 4 at 2.65 Å). Ir has 8 V (4 at 2.64 and 4 at 2.65 Å) and 5 Ir (2 at 2.81, 2 at 2.91 and 1 at 2.92 Å).", "Formation energy: −0.606 eV per atom, from bcc V (space group Im-3m) and fcc Ir (space group Fm-3m).", "Cohesive energy: 6.50 eV per atom, from free atoms. The elements' own are V 4.67, Ir 7.12. The calculated values leave out spin–orbit coupling.", "Magnetism: undecided, since the lowest states are too close to rank with confidence. The results here are for one of them, which is antiferromagnetic, with no net moment. Spins are opposed in all of the V–V pairs at 2.34 Å and in none at 2.81 Å. The spins form (110) layers 1.8 to 2.6 Å apart, two up and two down. The moments within atomic spheres, whose radii are about 0.4 of each atom's shortest bond and so grow with it, are V ±0.28 μB. DFT often gives a metal weak moments that the real one lacks, so these may not be real.", "This is the lowest state found from 13 collinear starts. On the structure relaxed from parallel spins, rougher runs with fewer k-points give the states these energies in meV per V, by the share of V–V pairs that are opposed: this order (all at 2.33 Å and 1/3 at 3.41 Å), −1.1; no moments, 0. With each relaxed and with the full k-points, this state lies 1.2 meV per V below the state without moments.", "Band gap (r²SCAN): none, so it is a metal. The density of states at the Fermi level, averaged over about 0.1 eV, is 0.38 per eV per atom.", "In r²SCAN it is a metal with spin–orbit coupling and without it. The coupling raises the density of states at the Fermi level by 0.02 per eV per atom, to 0.40.", "Spin moments in μB with the coupling (and without it, on the same k-mesh), started from the ground state's own along c: V 0.28 (0.30). Orbital moments aren't counted.", "In r²SCAN the coupling raises the formation energy by 0.005 eV per atom, to −0.601."]}, "run_times": {"this_calculation": ["r²SCAN single point, 15 runs: from 4 s (4 atoms, 576 k-points, light settings) to 30 s (8 atoms, 288 k-points, spin-polarised, light settings) on 4 vCPUs (AMD EPYC), summing to 4.0 min.", "r²SCAN single point (8 atoms, 2,016 k-points, spin-polarised): 34 s on 16 vCPUs (AMD EPYC).", "r²SCAN relaxation (4 atoms, 686 k-points, 7 steps): 11 s on 4 vCPUs (AMD EPYC).", "r²SCAN relaxation, 4 runs: from 11 s (4 atoms, 4,056 k-points, 6 steps) to 1.8 min (8 atoms, 2,016 k-points, spin-polarised, 7 steps) on 16 vCPUs, summing to 3.2 min.", "r²SCAN single point with band energies (8 atoms, 2,016 k-points, bands at 542 k-points, spin-polarised): 33 s on 16 vCPUs (AMD EPYC).", "r²SCAN single point with density of states (8 atoms, 192 k-points, 1,536-point k-mesh for the density of states, spin-polarised): 10 s on 16 vCPUs (AMD EPYC).", "r²SCAN+SOC single point with density of states (8 atoms, 192 k-points, 1,536-point k-mesh for the density of states): 3.9 min on 16 vCPUs (Intel Xeon).", "Together these used 2.5 vCPU-hours."]}}